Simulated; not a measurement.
{"series": "Capture at the levels of Al_N in wurtzite AlN", "what_changes": "the charge", "about": "These values are gathered from the members' own records, and the series may have further members that aren't given here. A pair of members is compared in the methods that have both. The methods disagree on it if two put it in opposite orders, each by more than any stated margin, and it's otherwise too close to tell if one is within that margin. Signs are counted likewise. A percentage is null where the mean size is within the margin. Agreement between methods doesn't show that they're right.", "quantities": [{"quantity": "the level above the valence band, in eV", "methods_and_checks": ["DFT, in supercells of 120 to 224 sites, with the screened hybrid HSE06, r²SCAN with 1/ε∞ of exact exchange (DD-r²SCAN), the middle-range hybrid HISS and plain r²SCAN. Each has its own band edges and its own curves, along the line between the two charges' minima. A small v is a vacancy. HSE06's levels passed their lab check, missing 55 measured ones, mostly in Si, Ge and GaN, by 0.13 eV on average (10% of the gap), while HISS's and r²SCAN's failed it. HSE06's differences within a host missed by 0.14 eV, nearly their own mean size, its only three in oxides were about 0.4 eV too shallow, and no gate oxide or silicon nitride was checked."], "members": [{"member": "(+4/+3)", "note": "+3 is never the stable charge. Its own record has further notes. The search for starts, in HSE06 or r²SCAN, met a state well under its own lowest Al_N(+4), at this charge or another, in which the host had rearranged further or another defect had formed. That state wasn't taken as a start.", "HSE06": 2.52, "DD-r²SCAN": 3.01, "HISS": 3.08, "r²SCAN": 1.9}, {"member": "(+3/+2)", "note": "+3 is never the stable charge. Its own record has further notes.", "HSE06": 2.49, "DD-r²SCAN": 3.11, "HISS": 3.02, "r²SCAN": 1.98}, {"member": "(+2/+1)", "HSE06": 2.75, "DD-r²SCAN": 3.2, "HISS": 3.19, "r²SCAN": 2.19}, {"member": "(+1/0)", "note": "Its own record has further notes.", "HSE06": 3.52, "DD-r²SCAN": 4.08, "HISS": 4.06, "r²SCAN": 2.99}, {"member": "(0/-1)", "HSE06": 4.01, "DD-r²SCAN": 4.59, "HISS": 4.57, "r²SCAN": 3.49}, {"member": "(-1/-2)", "HSE06": 4.67, "DD-r²SCAN": 5.28, "HISS": 5.25, "r²SCAN": 4.17}], "agreement": {"margin": 0.03, "all methods": {"on_each_member's_sign": {"agree": 6, "disagree": 0}, "on_each_pair's_order": {"agree": 14}}, "DD-r²SCAN against HSE06": {"on_each_member's_sign": {"agree": 6, "disagree": 0}, "on_each_pair's_order": {"agree": 14, "disagree": 0}, "mean_difference": 0.552, "mean_absolute_difference_as_percent_of_the_mean_size": 16.6, "mean_absolute_difference_in_changes_between_members_as_percent_of_their_mean_size": 7.6}, "HISS against HSE06": {"on_each_member's_sign": {"agree": 6, "disagree": 0}, "on_each_pair's_order": {"agree": 14, "disagree": 0}, "mean_difference": 0.535, "mean_absolute_difference_as_percent_of_the_mean_size": 16.1, "mean_absolute_difference_in_changes_between_members_as_percent_of_their_mean_size": 5.0}, "r²SCAN against HSE06": {"on_each_member's_sign": {"agree": 6, "disagree": 0}, "on_each_pair's_order": {"agree": 14, "disagree": 0}, "mean_difference": -0.54, "mean_absolute_difference_as_percent_of_the_mean_size": 16.2, "mean_absolute_difference_in_changes_between_members_as_percent_of_their_mean_size": 4.7}}}, {"quantity": "the mean of the two charges' relaxation energies, in eV", "methods_and_checks": ["DFT, in supercells of 120 to 224 sites, with the screened hybrid HSE06, r²SCAN with 1/ε∞ of exact exchange (DD-r²SCAN), the middle-range hybrid HISS and plain r²SCAN. Each has its own band edges and its own curves, along the line between the two charges' minima. A small v is a vacancy. These missed their lab check: 20 in HSE06, mostly in GaN, were too large by 0.17 eV on average (53% of their mean), as an offset and not a factor, though changes within a host were good to 28%."], "members": [{"member": "(+4/+3)", "note": "+3 is never the stable charge. Its own record has further notes.", "HSE06": 1.3, "DD-r²SCAN": 1.37, "HISS": 1.42}, {"member": "(+3/+2)", "note": "+3 is never the stable charge. Its own record has further notes.", "HSE06": 0.84, "DD-r²SCAN": 0.88, "HISS": 0.91, "r²SCAN": 0.83}, {"member": "(+2/+1)", "HSE06": 1.21, "HISS": 1.34}, {"member": "(+1/0)", "note": "Its own record has further notes.", "HSE06": 0.77, "DD-r²SCAN": 0.82, "HISS": 0.83, "r²SCAN": 0.77}, {"member": "(0/-1)", "HSE06": 0.68, "DD-r²SCAN": 0.71, "HISS": 0.72, "r²SCAN": 0.67}, {"member": "(-1/-2)", "DD-r²SCAN": 0.69, "HISS": 0.71, "r²SCAN": 0.65}]}, {"quantity": "the classical barrier to capturing an electron, in eV, where the level is in the gap and the curves give one under 2.5", "methods_and_checks": ["DFT, in supercells of 120 to 224 sites, with the screened hybrid HSE06, r²SCAN with 1/ε∞ of exact exchange (DD-r²SCAN), the middle-range hybrid HISS and plain r²SCAN. Each has its own band edges and its own curves, along the line between the two charges' minima. A small v is a vacancy. These missed their lab check: half of 16 in HSE06 were 0.12 to 2.3 eV where the measured activation energy is under 0.09, so a high one doesn't show that the real capture is slow."], "members": [{"member": "(+4/+3)", "note": "+3 is never the stable charge. Its own record has further notes. HSE06's and r²SCAN's rest on an extended curve."}, {"member": "(+3/+2)", "note": "+3 is never the stable charge. Its own record has further notes."}, {"member": "(+2/+1)"}, {"member": "(+1/0)", "note": "Its own record has further notes. HSE06's, DD-r²SCAN's, HISS's and r²SCAN's rest on an extended curve."}, {"member": "(0/-1)", "note": "HSE06's, DD-r²SCAN's, HISS's and r²SCAN's rest on an extended curve."}, {"member": "(-1/-2)", "HSE06": 0.03, "r²SCAN": 0.0}]}, {"quantity": "the classical barrier to capturing a hole, in eV, where the level is in the gap and the curves give one under 2.5", "methods_and_checks": ["DFT, in supercells of 120 to 224 sites, with the screened hybrid HSE06, r²SCAN with 1/ε∞ of exact exchange (DD-r²SCAN), the middle-range hybrid HISS and plain r²SCAN. Each has its own band edges and its own curves, along the line between the two charges' minima. A small v is a vacancy. These missed their lab check: half of 16 in HSE06 were 0.12 to 2.3 eV where the measured activation energy is under 0.09, so a high one doesn't show that the real capture is slow."], "members": [{"member": "(+4/+3)", "note": "+3 is never the stable charge. Its own record has further notes."}, {"member": "(+3/+2)", "note": "+3 is never the stable charge. Its own record has further notes."}, {"member": "(+2/+1)", "note": "HSE06's is 0.9 to 1.7, by where the extension begins."}, {"member": "(+1/0)", "note": "Its own record has further notes. HSE06's is over 2.5."}, {"member": "(0/-1)", "note": "HSE06's is over 2.5."}, {"member": "(-1/-2)", "note": "HSE06's is over 2.5."}]}]}